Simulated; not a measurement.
{"step": "Ru(tmm)(CO)2* → Ru(tmm)(CO)* + CO*", "abbreviations": {"tmm": "trimethylenemethane, C4H6"}, "face": "Ru(0001)", "about": "Part of a network of reactions for the thermal atomic layer deposition of Ru on itself. The slab was cut from the crystal at rev-vdW-DF2's lattice (a = 2.711, c = 4.276 Å), and is 6.4 Å thick, with its lowest 50% of atoms held. In rev-vdW-DF2's tests of this slab with Cl, CO and an adatom, a finer k-mesh than the energies' moved an energy of adsorption by up to 0.01 eV (0.5%), a wider cell (where the site was the same) by 0.01 eV (0.6%), and more held layers by 0.07 eV (3.3%), where the percentages are of those energies' mean size.", "method": "Plane-wave PAW DFT in our DFT code. rev-vdW-DF2 made the structures and vibrations, from starts that learned potentials proposed, and r²SCAN+rVV10, optB88-vdW and RPBE are single points on those structures. optB88-vdW is close kin to rev-vdW-DF2, so their agreement shows little, and RPBE has no dispersion, so it binds large fragments too weakly. A star marks what is adsorbed. Each fragment is alone in its cell on a clean face, where a film that grows is crowded and rough. Energies are electronic, with no zero-point energy unless they say so. The slab is Ru64, with its lowest 32 atoms held, in a cell of 1.02 nm² by 25 Å, with a dipole correction. Its k-mesh is 2×2 shifted for structures and 3×3 shifted for energies, which are extrapolated from a Gaussian smearing of 0.2 eV. Each energy had a search for lower electronic states. rev-vdW-DF2's also tested for a magnet, and the other methods have spin only where it found one. Wavenumbers are with the slab held still, so by the reduced mass the stretch of a bond to one of its atoms is too low, by up to about half where that atom is much the lighter. Reactants and products are each at their lowest found, and apart, from runs that aren't among those timed here. Atoms count as bonded within 1.22 times the sum of their covalent radii plus 0.1 Å, and hollows of different stacking aren't told apart.", "search": "The learned potential PET-MAD began 18 scans and 40 guesses with the bonds half made, and refined the lowest, which it also tried at 24 other places. DFT tried 3 of the lowest paths, and a lower one may exist. Moves between sites and conformers are taken to be faster than the step. One calculator jumped between all these structures, which is the likely cause of any warning on its trajectory's energy.", "known_errors": ["Against 15 barriers of small molecules on Ru, Rh, Ir and NiAl, derived from measurements (three are those of functionals that match molecular beams, one of them RPBE), the mean absolute error was 0.41 eV (46% of the mean size) in rev-vdW-DF2, 0.50 (55%) in r²SCAN+rVV10, 0.35 (39%) in optB88-vdW and 0.16 (18%) in RPBE. On average rev-vdW-DF2 put the 7 from the gas 0.56 eV (77%) too low, the 5 splittings on the surface 0.29 eV (31%) too low and the 3 recombinations 0.28 eV (22%) too high. In rev-vdW-DF2, 29 differences between them of over 0.2 eV (0.87 on average) were 58% off, and 86% had the right sign. So rev-vdW-DF2 missed our pass mark (0.2 eV and 25%, with differences under 50% off and 85% right in sign). RPBE met it. Trends between faces are barely tested. No measured case had a halogen, a precursor or a large ligand, or was on Mo or a silicide.", "In all 26 whole reactions that were checked against tabulated enthalpies (of metal halides, carbonyls and RuO₄), all four methods put the way from the gaseous precursor to the film too far uphill, by a mean 1.6 to 1.9 eV a molecule (47% to 57% of the mean size). Their spread doesn't show this error, and how it's shared among the steps is unknown.", "A random 162 steps were searched again on PET-MAD alone, about three times as hard and from another seed. In rev-vdW-DF2 its top was over 0.1 eV lower (about 14% of a typical barrier) in 24, and that much higher in 11. Only 10 of the lower ones were converged saddles that lead to the products, and those were at most 0.5 eV lower.", "As a test of the program alone, VASP made r²SCAN+rVV10 single points on the same structures for 1099 steps of smaller fragments without spin. Its barriers differed from our DFT code's by a mean 0.004 eV (0.6% of their mean size), and by at most 0.03."], "outcome": "The top is a saddle that was converged on DFT's forces, with a negative curvature along its mode. DFT relaxations from its two sides gave the structures before and after it. Those could stop at 0.05 eV/Å, so either may be a shelf and no true minimum.", "top_above_the_reactants_eV": {"rev-vdW-DF2": 0.41, "r²SCAN+rVV10": 0.44, "optB88-vdW": 0.43, "RPBE": 0.42, "range": "0.03 eV, 7% of their mean size (0.03 eV without RPBE)"}, "reaction_energy_eV": {"rev-vdW-DF2": -0.39, "r²SCAN+rVV10": -0.47, "optB88-vdW": -0.28, "RPBE": -0.26, "range": "0.21 eV, 60% of their mean size (0.19 eV without RPBE)", "signs": "agree"}, "rates": {"about": "By transition-state theory, at kT/h over the highest in free energy of the top and the two sides, with no tunnelling, diffusion or count of equivalent paths. Where two fragments meet, a constant is per site, and is to be multiplied by both coverages. The adsorbate's atoms vibrate harmonically on a rigid slab, with imaginary modes and those under 50 cm⁻¹ raised to that, which understates the entropy of what is loosely bound.", "°C": [200, 300, 400], "forward": {"rev-vdW-DF2_zero_point_change_to_the_top_eV": -0.04, "rev-vdW-DF2_prefactor_over_the_top_at_300_°C_per_s": "1.4e+13", "log10_rate_constant_per_s": {"rev-vdW-DF2": [9.2, 9.9, 10.4], "r²SCAN+rVV10": [8.8, 9.6, 10.2], "optB88-vdW": [9.0, 9.7, 10.3], "RPBE": [9.1, 9.8, 10.4], "range": [0.4, 0.3, 0.2], "range_without_RPBE": [0.4, 0.3, 0.2]}}, "backward": {"rev-vdW-DF2_zero_point_change_to_the_top_eV": 0.02, "rev-vdW-DF2_prefactor_over_the_top_at_300_°C_per_s": "4.0e+12", "log10_rate_constant_per_s": {"rev-vdW-DF2": [3.8, 5.4, 6.5], "r²SCAN+rVV10": [2.6, 4.4, 5.6], "optB88-vdW": [4.8, 6.2, 7.1], "RPBE": [5.1, 6.4, 7.4], "range": [2.5, 2.0, 1.8], "range_without_RPBE": [2.2, 1.8, 1.5]}}}, "in_rev-vdW-DF2": {"apart": {"Ru(tmm)(CO)2*": "Ru to 3 Ru; C to 2 Ru; H to 1 Ru; C to 1 Ru (×2)", "Ru(tmm)(CO)*": "Ru to 3 Ru; C to 3 Ru (×2); C to 1 Ru (×2)", "CO*": "C to 1 Ru"}, "along_the_path": {"before": {"eV_against_the_top_on_the_structures_mesh": -0.41, "parting_Ru1–C12_Å": 2.07, "bonded": "Ru to 3 Ru; C to 2 Ru; H to 1 Ru; C to 1 Ru (×2)"}, "top": {"eV_against_the_top_on_the_structures_mesh": 0.0, "parting_Ru1–C12_Å": 3.21, "bonded": "Ru to 3 Ru; C to 2 Ru (×2); H to 1 Ru; C to 1 Ru"}, "after": {"eV_against_the_top_on_the_structures_mesh": -0.05, "parting_Ru1–C12_Å": 3.37, "bonded": "Ru to 3 Ru; C to 2 Ru; H to 1 Ru; C to 3 Ru; C to 1 Ru"}}, "at_the_top": {"bonds_to_the_slab_Å": {"Ru1–Ru(s)": [2.32, 2.71, 2.83], "C6–Ru(s)": [2.22, 2.44], "H8–Ru(s)": [2.0], "C12–Ru(s)": [1.95, 2.23], "C14–Ru(s)": [2.06]}, "own_bonds_Å": {"Ru1–C2": 2.17, "Ru1–C5": 2.16, "C2–C5": 1.43, "C5–C6": 1.5, "C6–H8": 1.15, "Ru1–C9": 2.19, "C5–C9": 1.43, "C12–O13": 1.18, "Ru1–C14": 2.02, "C14–O15": 1.19}, "bader_charge_e": -0.78, "bader_charges_e": {"Ru1": 0.44, "C2": -0.14, "C5": -0.05, "C6": -0.25, "C9": -0.17, "C12": 0.68, "O13": -1.09, "C14": 0.7, "O15": -1.1}, "work_function_eV": {"clean": 5.3, "with_it": 4.98}, "d_band_centre_of_the_bonded_atoms_when_clean_eV": -1.46, "largest_move_of_a_slab_atom_Å": 0.12, "wavenumbers_cm-1": "82i 45 57 65 87 115 161 165 180 194 214 319 324 357 366 385 387 399 406 429 452 511 614 669 719 822 866 898 937 990 1026 1149 1278 1305 1340 1423 1436 1763 1782 2429 2908 2978 3010 3063 3098", "structure_Å": "Ru1 0.00 0.00 2.03; C2 -0.86 1.40 3.44; H3 -0.81 0.86 4.39; H4 -1.83 1.87 3.23; C5 0.33 1.96 2.88; C6 0.30 3.16 1.97; H7 0.82 4.01 2.45; H8 -0.79 3.53 1.98; C9 1.51 1.17 3.09; H10 1.62 0.62 4.03; H11 2.45 1.48 2.62; C12 1.93 -2.55 1.66; O13 1.99 -2.88 2.79; C14 -1.57 -1.28 2.13; O15 -2.21 -1.76 3.00; Ru(s) -1.25 -1.42 0.09; Ru(s) 1.54 -1.42 0.12; Ru(s) 0.15 0.95 -0.09; Ru(s) -1.16 3.32 0.02; Ru(s) 1.45 3.27 0.07; Ru(s) 2.89 -3.76 0.05"}}, "run_times": ["a search for a fragment's poses with the learned potential PET-MAD (79 atoms): 377 s on 16 vCPUs (AMD EPYC).", "a search for a step's saddles with the learned potential PET-MAD (79 atoms): 1,193 s on 16 vCPUs (AMD EPYC).", "rev-vdW-DF2 search for a saddle and its ends in our DFT code, with the learned potential PET-MAD choosing the steps (79 atoms): 1,036 s on 16 vCPUs (AMD EPYC).", "rev-vdW-DF2 relaxation of a slab in our DFT code (64 atoms): 29 s on 16 vCPUs (AMD EPYC).", "rev-vdW-DF2 single point on a slab in our DFT code, with a search for lower electronic states, 3 runs (64 to 79 atoms): 18 to 319 s each on 16 vCPUs (AMD EPYC).", "r²SCAN+rVV10 single point on a slab in our DFT code, with a search for lower electronic states, 2 runs (64 to 79 atoms): 115 to 159 s each on 16 vCPUs (AMD EPYC).", "optB88-vdW single point on a slab in our DFT code, with a search for lower electronic states, 2 runs (64 to 79 atoms): 35 to 66 s each on 16 vCPUs (AMD EPYC).", "RPBE single point on a slab in our DFT code, with a search for lower electronic states, 2 runs (64 to 79 atoms): 31 to 40 s each on 16 vCPUs (AMD EPYC).", "rev-vdW-DF2 force constants of an adsorbate by finite differences in our DFT code, 3 runs (79 atoms): 393 to 618 s each on 16 vCPUs (AMD EPYC, Intel Xeon)."]}